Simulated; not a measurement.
{"formula": "C17H13ClN4O", "space_group": "P-1", "property": "band gap", "method": {"name": "HSE06, without phonons or spin–orbit coupling, but for the values that name the coupling", "program": "dft", "known_error": ""}, "notes": ["HSE06's band edges were sought on its k-mesh, at points where the ground state's bands lie at or near their edges, and where its own levels pointed to a narrower gap. So a place that symmetry doesn't fix is usually taken from those bands, and is only rough.", "Coordinates of k are in the reciprocal axes of the conventional cell."], "structure": {"cell": {"a": 8.594, "b": 9.775, "c": 10.09, "alpha": 112.06, "beta": 92.5, "gamma": 111.13}, "sites": [["C", "2i", 0.0209, 0.0344, 0.2889], ["C", "2i", 0.1246, 0.929, 0.7149], ["C", "2i", 0.1273, 0.3689, 1.0042], ["C", "2i", 0.1417, 0.4126, 0.6688], ["C", "2i", 0.1691, 0.8912, 0.8275], ["C", "2i", 0.1849, 0.3835, 0.7893], ["C", "2i", 0.2185, 0.9272, 0.605], ["C", "2i", 0.2391, 0.4046, 0.5646], ["C", "2i", 0.2618, 0.3269, 0.0254], ["C", "2i", 0.3076, 0.8493, 0.8303], ["C", "2i", 0.3284, 0.3448, 0.8], ["C", "2i", 0.3482, 0.807, 0.9465], ["C", "2i", 0.3588, 0.8885, 0.6104], ["C", "2i", 0.3653, 0.3136, 0.9229], ["C", "2i", 0.3807, 0.3665, 0.573], ["C", "2i", 0.4034, 0.8504, 0.7212], ["C", "2i", 0.4245, 0.338, 0.6896], ["H", "2i", 0.0325, 0.4418, 0.6612], ["H", "2i", 0.0472, 0.3815, 0.0847], ["H", "2i", 0.095, 0.8935, 0.912], ["H", "2i", 0.1347, 0.6749, 0.1843], ["H", "2i", 0.1819, 0.9556, 0.5178], ["H", "2i", 0.2496, 0.8525, 0.274], ["H", "2i", 0.287, 0.3063, 0.1206], ["H", "2i", 0.2695, 0.8125, 0.0288], ["H", "2i", 0.4315, 0.8854, 0.525], ["H", "2i", 0.4543, 0.3603, 0.4885], ["H", "2i", 0.4214, 0.7332, 0.1362], ["H", "2i", 0.464, 0.6886, 0.3046], ["H", "2i", 0.5131, 0.8211, 0.7256], ["O", "2i", 0.2533, 0.7469, 0.2404], ["N", "2i", 0.086, 0.396, 0.8912], ["N", "2i", 0.1415, 0.0081, 0.2929], ["N", "2i", 0.4732, 0.7648, 0.9514], ["N", "2i", 0.4977, 0.2714, 0.9364], ["Cl", "2i", 0.1897, 0.4453, 0.4183]], "relaxed_in": "r²SCAN+rVV10", "starting_structure": "a measured one from the Crystallography Open Database"}, "values": {"band_gap_eV": 2.73, "gap_type": "indirect", "valence_top_at": "zone-boundary point k = (0.5, 0, −0.5)", "conduction_bottom_at": "zone-boundary point k = (0, 0.5, 0)", "least_direct_gap_eV": 2.77, "least_direct_gap_at": "near k = (0.26, 0.2, −0.25)", "band_gap_with_spin_orbit_eV": 2.73}, "ground_state": {"method": "r²SCAN+rVV10", "program": "dft", "energy_above_hull_meV_per_atom": 275, "band_gap_eV": 2.09, "magnetic_order": "none"}, "notes_on_the_results": {"notes": ["Spin–orbit coupling doesn't change the gap in r²SCAN on this structure, and so is taken not to change HSE06's."]}, "run_times": {"this_property": ["HSE06 single point with band energies (72 atoms, 12 k-points, bands at 8 k-points): 59 s on 32 vCPUs (Intel Xeon).", "r²SCAN single point, 2 runs (72 atoms): 12 s (18 k-points) and 41 s (64 k-points) on 16 vCPUs (Intel Xeon).", "r²SCAN single point with band energies, 3 runs (72 atoms, 18 k-points): from 33 s (bands at 30 k-points) to 65 s (bands at 68 k-points) on 16 vCPUs (Intel Xeon), summing to 2.5 min.", "r²SCAN+SOC single point with band energies (72 atoms, 18 k-points, with a search for the band edges over many further k-points): 33 s on 16 vCPUs (Intel Xeon).", "Together these used 95 vCPU-minutes.", "Of these, the runs added for a study of the band edges with spin–orbit coupling (methods run: r²SCAN, r²SCAN+SOC) used 63 vCPU-minutes.", "A calculation may also rest on runs that weren't added for it."]}}